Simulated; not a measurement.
{"formula": "Na4Y3ScTe8", "space_group": "R-3m", "property": "Bader charges", "method": {"name": "r²SCAN+rVV10, with Bader's analysis of the density", "program": "our DFT code", "known_error": "In our tests on over 100 crystals, our DFT code's and VASP's mean charges of an element differed by 0.01 e in the median, and by about 0.3 e at most, in perchlorates, where our DFT code's match a calculation with all the electrons."}, "notes": ["A Bader charge is not an oxidation state: in a salt it's usually smaller, and in an alloy it also counts how the atoms share the space.", "Our own script averages the atoms' charges, and gives any maximum of the density on a bond between two like atoms of a non-metal or metalloid to those atoms.", "The values leave out spin–orbit coupling.", "The remaining notes are on the crystal's structure and ground state.", "The gap in r²SCAN+rVV10 is typically 20 to 30% too narrow, by our tests.", "With spin–orbit coupling a gap in r²SCAN+rVV10 is usually too narrow, so it needn't be nearer the real one than the gap without."], "values": {"mean_charges_e": {"Na": 0.85, "Y": 1.87, "Sc": 1.73, "Te": -1.35}, "mean_basin_volumes_Å3": {"Na": 10.0, "Y": 16.3, "Sc": 12.2, "Te": 48.3}}, "structure": {"cell": {"a": 8.708, "c": 22.271}, "sites": [["Na", "3a", 0, 0, 0], ["Na", "9e", 0.5, 0, 0], ["Y", "9d", 0.5, 0, 0.5], ["Sc", "3b", 0, 0, 0.5], ["Te", "6c", 0, 0, 0.2458], ["Te", "18h", 0.1617, 0.8383, 0.5769]], "relaxed_in": "r²SCAN+rVV10", "starting_structure": "a calculated one from the Alexandria database"}, "ground_state": {"method": "r²SCAN+rVV10", "program": "our DFT code", "energy_above_hull_meV_per_atom": 6, "magnetic_order": "none"}, "run_times": {"this_property": ["Our DFT code, r²SCAN+rVV10 single point with Bader charges (16 atoms, 108 k-points): 15 s on 16 vCPUs (Intel Xeon)."]}}